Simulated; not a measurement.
{"formula": "La2O3", "space_group": "P-3m1", "property": "a first look at the mean thermal expansion and, from orthorhombic up, each axis's", "method": {"name": "quasi-harmonic phonons in a learned potential, starting from the crystal as relaxed in r²SCAN", "program": "the learned potential PET-MAD", "settings": {"potential": "PET-MAD"}, "run_in": "PET-MAD", "by_quantity": ["bulk modulus: PET-MAD, Reuss's bound at 300 K, on a structure that the potential relaxed and DFT didn't", "Grüneisen parameter: PET-MAD, quasi-harmonic to first order, on a structure that the potential relaxed and DFT didn't, at 300 K", "heat capacity: PET-MAD, quasi-harmonic to first order, at constant pressure, on a structure that the potential relaxed and DFT didn't, at 300 K", "linear thermal expansion: PET-MAD, quasi-harmonic to first order, on a structure that the potential relaxed and DFT didn't, at 300 K; a mean over directions"], "in_general": "The potential, not DFT, relaxes the crystal, whose phonons are calculated with it pulled and pushed. Grüneisen's relation gives the expansion, at the volume of 0 K. A potential's phonons can change erratically with strain. Which axis expands most is often wrong. The potential gives the forces and stresses. Our own scripts relax the crystal and take its compliance and force constants by finite differences, phonopy interpolates those, and the scripts sum over the modes.", "caveats": ["This first-order formula was chosen here over the full quasi-harmonic one because it matched measured expansions better, and this crystal may have been among those compared."]}, "caution": "Some of these results are doubtful; see the notes after them.", "values": {"mean_linear_thermal_expansion_at_300_K_by_a_learned_potential_in_10⁻⁶/K": 15.9, "mean_linear_thermal_expansion_from_300_to_1000_K_by_a_learned_potential_in_10⁻⁶/K": null, "mean_Grüneisen_parameter_at_300_K_by_a_learned_potential": 2.3, "thermal_pressure_coefficient_at_300_K_by_a_learned_potential_in_MPa/K": 5.06, "Reuss_bulk_modulus_at_300_K_by_a_learned_potential_in_GPa": "102.6 (and 108.1 at 0 K without vibrations)", "heat_capacity_at_constant_pressure_at_300_K_by_a_learned_potential_in_J/(K·mol_of_atoms)": 22.5, "thermal_expansion_along_a_at_300_K_by_a_learned_potential_in_10⁻⁶/K": 13.6, "thermal_expansion_along_b_at_300_K_by_a_learned_potential_in_10⁻⁶/K": 13.6, "thermal_expansion_along_c_at_300_K_by_a_learned_potential_in_10⁻⁶/K": 20.6}, "structure": {"cell": {"a": 3.935, "c": 6.126}, "sites": [["La", "2d", "1/3", "2/3", 0.2461], ["O", "1a", 0, 0, 0], ["O", "2d", "1/3", "2/3", 0.6461]], "relaxed_in": "r²SCAN", "starting_structure": "a calculated one from the Materials Project"}, "notes_on_the_results": {"notes": ["Thermal expansion, quasi-harmonic to first order, in the learned potential PET-MAD, which learned r²SCAN. The potential itself relaxed the crystal, to 16.30 Å³ per atom, and every value here is for that structure, which DFT didn't relax. The phonons are on a dense mesh, with the crystal pulled and pushed a little. The axes are those of its cell in P-3m1, with a = 3.90 and c = 6.20 Å. The values along them are very unsure: the length of our pulls alone can part two equivalent directions by 10 × 10⁻⁶/K, as it did when hcp Zr was treated as orthorhombic. It leaves out electrons, spins, defects, melting and other changes of phase, and any anharmonicity beyond the modes' shift with strain.", "At 300 K the mean linear coefficient is 15.9 × 10⁻⁶/K: 13.6 across c and 20.6 along c. The mean coefficient is 10.2 at 100 K, 14.5 at 200 K, 16.6 at 400 K, 16.9 at 500 K and 17.2 at 700 K. By 1000 K its length along an axis has changed by over 1.7%, beyond which this first-order theory isn't trusted. At face value, and if the crystal stays solid, it gives an average of 17.0 from 300 to 1000 K, which isn't counted as a result. The modes and the stiffness are kept as at 0 K, so a real crystal's coefficient usually rises further when hot.", "At 300 K the coefficient is the mean Grüneisen parameter, 2.30, times the heat capacity, 2.20 J/(K cm³), over three times the bulk modulus, 105.9 GPa by Reuss's bound, all at the volume that zero-point motion gives at 0 K. The first two multiply to the thermal pressure coefficient, by which the pressure rises at fixed volume: 5.06 MPa/K.", "The lowest third of the modes, at 99 cm⁻¹ on average and with 87% of their kinetic energy on La, have a Grüneisen parameter of 3.04, and add 7.9 × 10⁻⁶/K to the mean coefficient. For the middle third (222 cm⁻¹, 71% on O) those are 2.34 and 5.6, and for the highest (408 cm⁻¹, 97% on O) 1.25 and 2.4.", "If the cell were held, the thermal pressure would grow by 5.78 across c and 4.61 along c, in MPa/K. The compliances that turn that into strain, at the volume of 0 K, are S₁₁ + S₁₂ = 4.40, S₁₃ = −2.57 and S₃₃ = 10.9 per TPa.", "Zero-point motion changes the static crystal's volume by +0.73%, and warming to 300 K by a further +1.00%. That takes the bulk modulus from the static crystal's 108.1 GPa to 102.6. The heat capacity at 300 K is 21.8 J/(K·mol of atoms) at constant volume, and 22.5 at constant pressure."], "on_the_method": {"caveats": ["The phonons are on a dense mesh, with the crystal pulled and pushed a little. The axes are those of its cell in P-3m1, with a = 3.90 and c = 6.20 Å. The values along them are very unsure: the length of our pulls alone can part two equivalent directions by 10 × 10⁻⁶/K, as it did when hcp Zr was treated as orthorhombic. It leaves out electrons, spins, defects, melting and other changes of phase, and any anharmonicity beyond the modes' shift with strain."]}}, "run_times": {"this_calculation": ["The learned potential PET-MAD, relaxation (5 atoms): 14 s on 4 vCPUs (AMD EPYC).", "The learned potential PET-MAD, relaxation, and quasi-harmonic phonons in supercells (5-atom unit cell): 53 s on 4 vCPUs (AMD EPYC).", "Together these used 4.5 vCPU-minutes."]}}